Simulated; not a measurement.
{"formula": "MgTa2O6", "space_group": "P4_2/mnm", "property": "surface energy and band edges", "of": {"face": "(1 1 0)", "termination": "2 O, with O at 0.09 Å beneath it as cut"}, "method": {"name": "r²SCAN on a slab, with HSE06 for the band edges that are marked so", "program": "dft", "known_error": "In our tests on ten faces, ionisation energies were on average 0.4 eV off in HSE06 and 0.8 in r²SCAN, and up to 1.1 and 1.7 too low (MgO), and seven faces' affinities 0.3 and 0.4 eV off on average, and up to 0.9 and 1.2; the surface energy is untested."}, "notes": ["The cut breaks 6.5 Ta–O (1.99 Å) and 3.3 Mg–O (2.08 Å) bonds per nm², for the two new faces together.", "The slab is bare and stoichiometric. A learned potential (PET-OMat) chose its cut and starting positions, from which r²SCAN relaxed it, with its middle held. A reconstruction may have been missed.", "The values leave out spin–orbit coupling.", "The remaining notes are on the crystal's structure and ground state.", "A real form can lie above another if it is made at high pressure or temperature. DFT can also misrank two forms, as r²SCAN puts rutile above anatase, and hcp Co above bcc.", "In a wide-gap oxide of Ti, V, Nb, Ta, Mo or W, the gap in r²SCAN is typically 0 to 15% below the measured edge of absorption, by our tests."], "caution": "Some of these results are doubtful; see the notes after them.", "values": {"surface_energy_J_per_m2": 1.16, "ionisation_energy_eV": 7.85, "electron_affinity_eV": 4.45, "ionisation_energy_hse06_eV": 8.63, "electron_affinity_hse06_eV": 4.18, "gap_at_face_eV": 3.4, "tensile_surface_stress_averaged_over_directions_N_per_m": 0.6, "outer_atoms_move_out_from_slab_middle_A": {"O": -0.01}}, "structure": {"cell": {"a": 4.724, "c": 9.191}, "sites": [["Mg", "2a", 0, 0, 0], ["Ta", "4e", 0, 0, 0.3322], ["O", "4f", 0.3106, 0.3106, 0], ["O", "8j", 0.2977, 0.2977, 0.3244]], "relaxed_in": "r²SCAN", "starting_structure": "a measured one from the Crystallography Open Database", "slab": {"atoms": 108, "thickness_A": 20.0, "surface_cell": {"a": 6.68, "b": 9.19, "gamma": 90.0}}}, "ground_state": {"method": "r²SCAN", "program": "dft", "energy_above_hull_meV_per_atom": 6, "magnetic_order": "none"}, "notes_on_the_results": {"notes": ["The surface energy isn't converged with thickness: a thinner slab gives 1.05 J/m².", "The surface stress isn't converged with thickness: a thinner slab gives 1.5 N/m.", "The remaining notes are on the crystal's structure and ground state.", "The crystal lies 6 meV per atom above another structure of this formula, one built by analogy with a form of CdTa₂O₆, in space group Pbcn."]}, "run_times": {"this_property": ["The learned potential PET-OMat, first guess at the structure, which DFT may not use (18 atoms): 11 s on 4 vCPUs (AMD EPYC).", "The learned potential PET-OMat, screening and relaxations of candidate slabs, 3 runs (at most 128 atoms): from 3.1 min (1 face) to 7.9 min (13 faces) on 16 vCPUs, summing to 14 min.", "r²SCAN relaxation in a fixed cell, 2 runs (cell with vacuum): 13 s (72 atoms, 6 k-points, 6 steps) and 36 s (108 atoms, 4 k-points, 9 steps) on one H100 GPU.", "r²SCAN relaxation in a fixed cell, 6 runs (cell with vacuum): from 88 s (54 atoms, 8 k-points, 5 steps) to 29 min (180 atoms, 4 k-points, 7 steps) on 16 vCPUs, summing to 59 min.", "r²SCAN single point, 9 runs (cell with vacuum): from 18 s (72 atoms, 9 k-points) to 6.8 min (180 atoms, 6 k-points) on 16 vCPUs, summing to 17 min.", "r²SCAN single point, 7 runs: from 6 s (18 atoms, 72 k-points) to 93 s (54 atoms, 10 k-points, cell with vacuum) on 4 vCPUs, summing to 3.5 min.", "r²SCAN single point with band energies, 4 runs (cell with vacuum): from 3.0 min (108 atoms, 9 k-points, bands at 14 k-points) to 29 min (180 atoms, 6 k-points, bands at 12 k-points) on 16 vCPUs, summing to 42 min.", "r²SCAN single point with band energies, 2 runs (18 atoms, bands at 1 k-point): 3 s (32 k-points) and 4 s (75 k-points) on 4 vCPUs (AMD EPYC).", "HSE06 single point with band energies (18 atoms, 32 k-points, bands at 1 k-point): 28 s on 16 vCPUs (Intel Xeon).", "HSE06 single point, 3 runs (cell with vacuum): from 7.4 min to 21 min (both of those: 54 atoms, 6 k-points) on 16 vCPUs, summing to 38 min.", "HSE06 single point, unfinished (108 atoms, 4 k-points, cell with vacuum): 5.0 h on 32 vCPUs (Intel Xeon).", "Together these used 206 vCPU-hours and 50 s of an H100.", "These runs were for 4 cuts of its faces together."]}}